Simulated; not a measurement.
{"formula": "TiNb3Ga2N2", "space_group": "P3m1", "property": "relaxed structure and formation energy", "method": {"name": "r²SCAN", "program": "dft", "known_error": "On compounds other than oxides and halides in our tests, it missed measured formation enthalpies by 0.06 eV per atom and volumes by 1.6% on average. Its competing phases and elements may have used any of our builds. Put on one zero, their energies agreed within 0.13 meV per atom in nine of ten, but about one magnetic run in fifty ended in another state."}, "notes": ["A learned potential took the relaxation's first steps, and DFT finished it. No distortion of lower symmetry was looked for, except any that an order of spins or orbitals brings, so the crystal may be unstable against one.", "The hull is built from a list of measured and predicted phases of these elements, in the same method. Most of those were relaxed by a learned potential and then loosely by DFT, which in a few left the potential's cell as it was.", "In our tests the cohesive energies of 22 transition metals missed by 0.4 eV per atom on average, and a compound carries its elements' errors in proportion.", "The states at the Fermi level are averaged over about 0.1 eV.", "A label such as Nb1 counts that element's sites, in the structure's order.", "Our list of phases has no other structure of this formula, so none was compared."], "values": {"formation_energy_eV_per_atom": -0.938, "energy_above_hull_meV_per_atom": 100, "cohesive_energy_eV_per_atom": 5.84, "band_gap_eV": 0.0, "states_at_fermi_level_per_eV_per_atom": 0.34, "unenhanced_sommerfeld_coefficient_mJ_per_K2_per_mol_of_atoms": 0.81, "density_g_per_cm3": 7.53, "volume_Å3_per_atom": 13.62, "magnetic_order": "none", "dimensions_of_bonding": 3, "is_polar": true, "nearest_neighbours_Å": {"Ti–N": 2.06, "Nb–N": 2.19, "Ti–Ga": 2.76, "Nb–Ga": 2.81}, "neighbours": {"Ti": "3 N at 2.06 Å, 3 Ga at 2.76 Å, 3 Nb at 3.00 Å and 6 Ti at 3.00 Å", "Nb1 and Nb2": "3 N at 2.20 Å, 3 Ga at 2.81 Å and 9 Nb at 3.00 to 3.22 Å", "Nb3": "3 N at 2.19 Å, 3 Ga at 2.82 Å, 3 Ti at 3.00 Å and 6 Nb at 3.00 Å", "Ga1": "6 Nb (3 at 2.81 and 3 at 2.82 Å) and 6 Ga at 3.00 Å [anticuboctahedron]", "Ga2": "3 Ti at 2.76 Å, 3 Nb at 2.81 Å and 6 Ga at 3.00 Å [anticuboctahedron]", "N1": "6 Nb at 2.20 Å [NNb₆ octahedron, angles 86 to 94°]", "N2": "3 Ti at 2.06 Å and 3 Nb at 2.19 Å [NTi₃Nb₃ octahedron, angles 86 to 94°]"}, "lowest_mixture_of_other_formulas": [{"formula": "Nb10Ga6N", "space_group": "P-31m", "share_of_atoms": 0.391, "formation_energy_eV_per_atom": -0.571, "structure_is_by_analogy": true}, {"formula": "TiN", "space_group": "Fm-3m", "share_of_atoms": 0.25, "formation_energy_eV_per_atom": -1.943, "structure_is_from": "the Materials Project"}, {"formula": "NbN", "space_group": "P-62m", "share_of_atoms": 0.204, "formation_energy_eV_per_atom": -1.338, "structure_is_by_analogy": true}, {"formula": "Nb5Ga13", "space_group": "Cmmm", "share_of_atoms": 0.155, "formation_energy_eV_per_atom": -0.363, "structure_is_from": "the Materials Project"}], "energy_above_that_mixture_meV_per_atom": 100}, "structure": {"cell": {"a": 3.001, "c": 13.968}, "sites": [["Ti", "1a", 0, 0, 0], ["Nb", "1a", 0, 0, 0.3128], ["Nb", "1b", "1/3", "2/3", 0.5074], ["Nb", "1b", "1/3", "2/3", 0.8248], ["Ga", "1a", 0, 0, 0.6656], ["Ga", "1b", "1/3", "2/3", 0.1541], ["N", "1c", "2/3", "1/3", 0.4103], ["N", "1c", "2/3", "1/3", 0.9207]], "relaxed_in": "r²SCAN", "before_relaxation": {"source": "a calculated one from the Open Quantum Materials Database", "space_group": "P3m1", "cell": {"a": 3.03, "c": 13.936}, "sites": [["Ti", "1a", 0, 0, 0], ["Nb", "1a", 0, 0, 0.3132], ["Nb", "1b", "1/3", "2/3", 0.5075], ["Nb", "1b", "1/3", "2/3", 0.8252], ["Ga", "1a", 0, 0, 0.6656], ["Ga", "1b", "1/3", "2/3", 0.1544], ["N", "1c", "2/3", "1/3", 0.4105], ["N", "1c", "2/3", "1/3", 0.9202]]}}, "notes_on_the_results": {"notes": ["Through its 3 N, Ti shares edges with 3 Nb, and corners with 6 Ti (Ti–N–Ti 94°) and 3 Nb. Through their 3 N, Nb1 and Nb2 each share edges with 3 Nb, and corners with 9 Nb (Nb–N–Nb 86 to 180°). Through its 3 N, Nb3 shares edges with 3 Ti, and corners with 3 Ti and 6 Nb (Nb–N–Nb 86°). That count leaves out Ga.", "The formation energy is relative to ω-Ti (lower in r²SCAN than its usual form), bcc Nb, α-Ga and N₂ molecules.", "No lower state came from starting with parallel or opposed spins."]}, "run_times": {"relaxation_and_ground_state": ["The learned potential PET-MAD, first guess at the structure, which DFT may not use (8 atoms): 11 s on 4 vCPUs (AMD EPYC).", "r²SCAN single point, 7 runs: from 15 s (8 atoms, 288 k-points, light settings) to 58 s (16 atoms, 144 k-points, spin-polarised, light settings) on 4 vCPUs (Intel Xeon), summing to 3.6 min.", "r²SCAN single point, 2 runs (16 atoms, 144 k-points, spin-polarised, light settings): 10 to 15 s each on 16 vCPUs (AMD EPYC).", "r²SCAN relaxation (8 atoms, 432 k-points, 6 steps): 7 s on 16 vCPUs (AMD EPYC).", "r²SCAN single point with band energies (8 atoms, 441 k-points, bands at 259 k-points): 19 s on 16 vCPUs (Intel Xeon).", "Together these used 29 vCPU-minutes."]}}